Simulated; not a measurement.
{"formula": "C8H9ClN4O", "space_group": "P-1", "property": "electric field gradients and quadrupole couplings", "method": {"name": "r²SCAN+rVV10", "program": "dft", "known_error": "In our tests on 74 crystals, 83 quadrupole couplings of various elements lay typically 10% from the measured ones, and within 25% four times in five, though small ones can be far off."}, "notes": ["The gradients are for atoms at rest. Vzz is the tensor's principal value of largest size. A coupling is the size of eQVzz/h, for the isotope's tabulated quadrupole moment Q (Stone, IAEA, INDC(NDS)-0833, 2021). A site's number counts its element's sites in the structure's order.", "Our tests had no ²H, and no ¹⁴N in a molecule. Where water or a CH₃, NH₃ or NH₄ group turns, a measured coupling is an average, and can be far smaller.", "The remaining notes are on the crystal's structure and ground state.", "In a crystal of molecules, the gap in r²SCAN+rVV10 was typically 35 to 45% narrower than by G₀W₀ in our tests."], "caution": "Some of these results are doubtful; see the notes after them.", "values": {"sites": {"C1": {"Vzz_1e21_V_per_m2": 2.35, "asymmetry": 0.13}, "C2": {"Vzz_1e21_V_per_m2": -3.72, "asymmetry": 0.9}, "C3": {"Vzz_1e21_V_per_m2": 2.38, "asymmetry": 0.27}, "C4": {"Vzz_1e21_V_per_m2": -1.98, "asymmetry": 0.74}, "C5": {"Vzz_1e21_V_per_m2": 2.46, "asymmetry": 0.1}, "C6": {"Vzz_1e21_V_per_m2": -2.42, "asymmetry": 0.22}, "C7": {"Vzz_1e21_V_per_m2": 2.32, "asymmetry": 0.6}, "C8": {"Vzz_1e21_V_per_m2": 2.34, "asymmetry": 0.19}, "H1": {"Vzz_1e21_V_per_m2": 2.38, "asymmetry": 0.29, "isotope": "2H", "quadrupole_coupling_size_MHz": 0.164, "highest_NQR_line_MHz": 0.135}, "H2": {"Vzz_1e21_V_per_m2": 2.94, "asymmetry": 0.08, "isotope": "2H", "quadrupole_coupling_size_MHz": 0.203, "highest_NQR_line_MHz": 0.156}, "H3": {"Vzz_1e21_V_per_m2": 3.49, "asymmetry": 0.18, "isotope": "2H", "quadrupole_coupling_size_MHz": 0.241, "highest_NQR_line_MHz": 0.192}, "H4": {"Vzz_1e21_V_per_m2": 2.84, "asymmetry": 0.07, "isotope": "2H", "quadrupole_coupling_size_MHz": 0.197, "highest_NQR_line_MHz": 0.151}, "H5": {"Vzz_1e21_V_per_m2": 2.88, "asymmetry": 0.07, "isotope": "2H", "quadrupole_coupling_size_MHz": 0.199, "highest_NQR_line_MHz": 0.153}, "H6": {"Vzz_1e21_V_per_m2": 3.31, "asymmetry": 0.17, "isotope": "2H", "quadrupole_coupling_size_MHz": 0.229, "highest_NQR_line_MHz": 0.181}, "H7": {"Vzz_1e21_V_per_m2": 3.1, "asymmetry": 0.18, "isotope": "2H", "quadrupole_coupling_size_MHz": 0.214, "highest_NQR_line_MHz": 0.17}, "H8": {"Vzz_1e21_V_per_m2": 3.28, "asymmetry": 0.18, "isotope": "2H", "quadrupole_coupling_size_MHz": 0.226, "highest_NQR_line_MHz": 0.18}, "H9": {"Vzz_1e21_V_per_m2": 2.93, "asymmetry": 0.07, "isotope": "2H", "quadrupole_coupling_size_MHz": 0.202, "highest_NQR_line_MHz": 0.155}, "O": {"Vzz_1e21_V_per_m2": 14.4, "asymmetry": 0.5, "isotope": "17O", "quadrupole_coupling_size_MHz": 8.9, "highest_NQR_line_MHz": 2.56}, "N1": {"Vzz_1e21_V_per_m2": -7.84, "asymmetry": 0.58, "isotope": "14N", "quadrupole_coupling_size_MHz": 3.88, "highest_NQR_line_MHz": 3.47}, "N2": {"Vzz_1e21_V_per_m2": -7.69, "asymmetry": 0.39, "isotope": "14N", "quadrupole_coupling_size_MHz": 3.8, "highest_NQR_line_MHz": 3.22}, "N3": {"Vzz_1e21_V_per_m2": -6.25, "asymmetry": 0.63, "isotope": "14N", "quadrupole_coupling_size_MHz": 3.09, "highest_NQR_line_MHz": 2.8}, "N4": {"Vzz_1e21_V_per_m2": -6.93, "asymmetry": 0.48, "isotope": "14N", "quadrupole_coupling_size_MHz": 3.42, "highest_NQR_line_MHz": 2.98}, "Cl": {"Vzz_1e21_V_per_m2": -3.84, "asymmetry": 0.44, "Vzz_axis": "at 89° to the line to its nearest atom, an H", "isotope": "35Cl", "quadrupole_coupling_size_MHz": 7.59, "highest_NQR_line_MHz": 3.92}}}, "structure": {"cell": {"a": 6.623, "b": 8.138, "c": 9.412, "alpha": 64.15, "beta": 84.61, "gamma": 73}, "sites": [["C", "2i", 0.0273, 0.1664, 0.0855], ["C", "2i", 0.0569, 0.361, 0.2011], ["C", "2i", 0.0694, 0.7256, 0.8326], ["C", "2i", 0.1824, 0.5268, 0.2758], ["C", "2i", 0.2372, 0.1499, 0.0412], ["C", "2i", 0.2678, 0.3451, 0.1611], ["C", "2i", 0.3236, 0.7105, 0.3634], ["C", "2i", 0.3619, 0.2378, 0.079], ["H", "2i", 0.0145, 0.7082, 0.3725], ["H", "2i", 0.0641, 0.9068, 0.943], ["H", "2i", 0.1253, 0.8734, 0.4579], ["H", "2i", 0.2319, 0.7122, 0.798], ["H", "2i", 0.3043, 0.0678, 0.9745], ["H", "2i", 0.3874, 0.8828, 0.447], ["H", "2i", 0.3729, 0.287, 0.6714], ["H", "2i", 0.4605, 0.429, 0.7406], ["H", "2i", 0.4756, 0.7742, 0.9553], ["O", "2i", 0.002, 0.4801, 0.2756], ["N", "2i", 0.165, 0.6465, 0.3441], ["N", "2i", 0.2783, 0.8225, 0.437], ["N", "2i", 0.3439, 0.4544, 0.2113], ["N", "2i", 0.4859, 0.3413, 0.6863], ["Cl", "2i", 0.2485, 0.1156, 0.5935]], "relaxed_in": "r²SCAN+rVV10", "starting_structure": "a measured one from the Crystallography Open Database"}, "ground_state": {"method": "r²SCAN+rVV10", "program": "dft", "energy_above_hull_meV_per_atom": 168, "magnetic_order": "none"}, "notes_on_the_results": {"notes": ["By Löwdin's projections, Cl's p orbital along the axis of Vzz holds 1.96 electrons, and the two across it 1.87 each on average. These counts move charge from anions to cations, so they compare only between sites with like neighbours, and to about 0.03 electron. In our tests an imbalance of under 0.2 electron followed the gradient poorly.", "Where the asymmetry is near 1, Vzz's sign and axis say little."]}, "run_times": {"this_property": ["r²SCAN+rVV10 single point with electric field gradients (46 atoms, 100 k-points): 19 s on 16 vCPUs (AMD EPYC).", "r²SCAN+rVV10 single point (46 atoms, 100 k-points): 25 s on 16 vCPUs (AMD EPYC).", "Together these used 12 vCPU-minutes."]}}